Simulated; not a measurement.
{"film": "PtSi", "face": "PtSi(011)", "precursor": "Pt(acac)2", "co_reactants": ["SiH4"], "abbreviations": {"Hacac": "acetylacetone (enol), C5H8O2", "acac": "acetylacetonate, C5H7O2"}, "about": "A calculated cycle of thermal atomic layer deposition (ALD), in growth on one face of the film itself, so it says nothing of nucleation on another material. Its values are calculated, and use a measurement only where they say so. The precursor and the process may never have been tried, and volatility wasn't calculated. * marks an adsorbed species, (g) a gas and (s) a solid. Formulas show which atoms are joined, and no multiple bonds.", "caveat": "In rev-vdW-DF2's tests of this slab with Cl, CO and an adatom, a finer k-mesh than the energies' moved an energy of adsorption by up to 0.02 eV (1.4%), and more held layers by 0.11 eV (9.7%), where the percentages are of those energies' mean size.", "series": ["Thermal ALD on PtSi(011) with SiH4, in which the metal's precursor changes", "Thermal ALD on PtSi(011) from Pt(acac)2, in which the co-reactant changes", "Thermal ALD from Pt(acac)2 and SiH4, in which the film or its face changes"], "conditions": "Pt(acac)2 at 10 Pa for 2 s, then SiH4 at 100 Pa for 10 s, each followed by 5 s in vacuum.", "method": {"slab": "The slab was cut from the crystal at rev-vdW-DF2's lattice (a = 5.657, b = 3.626, c = 5.967 Å), and is 8.2 Å thick, with its lowest 50% of atoms held and Si outermost. In rev-vdW-DF2 it had the lowest surface energy of 37 endings of 9 low-index faces that aren't polar, each in its smallest cell, at chemical potentials midway between those of the film's equilibria with its two neighbouring solids.", "dft": "Plane-wave PAW DFT in our DFT code. Each adsorbed fragment and each step was calculated alone on a slab about 11 to 14 Å wide. Learned potentials proposed poses and paths, and rev-vdW-DF2 gave the structures and the adsorbates' harmonic vibrations. r²SCAN+rVV10, optB88-vdW and RPBE are single points on those. optB88-vdW is close kin to rev-vdW-DF2, so their agreement shows little. RPBE has no dispersion, and can leave a molecule unbound on those structures, which acts as a false barrier to its landing, so its kinetics means little for bulky precursors.", "network": "The steps were listed by rule: the loss of each ligand, the scissions of small fragments, chosen transfers of H and of ligands, and the ways to volatile products. A step outside that list may be faster. A metal complex or silane that any of our cycles doses is taken only in the pose in which it lands, even where a step makes it on the face. Some have a form that is lower by 0.2 to about 2 eV, so such a step can be far too slow. A larger ligand breaks down only by the one or two routes that a rough search with the learned potential PET-MAD found easiest, and takes H in one order. That choice matters: for one Ru precursor, adding other cycles' carbon fragments cut the growth 7 to 600 times, and the precursor's own deposition thousands of times.", "rates": "Harmonic transition-state theory, on the adsorbates' own modes less a saddle's lowest, with those under 50 cm⁻¹ raised to that, and ideal gases with their full entropy. There's no tunnelling, and equivalent paths count once. Diffusion and a molecule's landing in its adsorbed state are assumed to have no barrier. An atom joins or leaves a solid, with no barrier, as a bare adatom. On a flat face a lone one usually lies well above the solid, so the last ligand may leave more easily at a real step or island. A metal atom can also do so with one of the face's O, as at a kink, and in a further run with one halogen. Either can give etching, which may or may not be real. Where DFT's layers of a compound film's own elements, or of Al or Zn, gather into islands, atoms also pass straight between those and the solids, which can speed etching as well as growth, though a step's values are a lone adatom's. Other atoms first have to leave theirs.", "simulation": "Our own mean-field rate equations, with 15 sites a nm² and nothing fitted to measurements, ran from the clean face for up to 100 cycles. Residues can go on building up for thousands, so even a growth that isn't marked as still changing may later fall, or stop. By-products never return, one with a metal, Si or B but no C or H leaves no faster than its vapour pressure in that functional allows (where it isn't also a reactant, and the calculated solids and 100 Pa of O2 can make it up; RPBE's is often many powers of ten above the others', and can give false etching), and the face keeps its structure. In a cycle, residues stay on top and block the face, and a solid that their chemical potentials favour is only noted. The precursor was also run by itself, on the steps that all its cycles on this face share, and once more with its metal's carbides, nitrides, oxides and phosphides free to grow and one atomic layer of the film within reach. Any carbon of its own can also become graphite, with no barrier, in a third such run, and in no other. In those three its own O, and its N except on a nitride, are crowded as its other fragments are. No other solid has a surface of its own, so the model can miss the growth of an oxide that ends a real window. The cycles ended sooner only where they repeated exactly, or were very slow to integrate. Any others are marked as still changing if their deposit varied by over 5% plus 0.005 atoms a nm² in the last 30, unless they swing. A swing's mean can depend on the time steps. The metal and each calculated compound of the film's two elements can grow, with no barrier to nucleation or to mixing, though a bare metal atom reaches a compound only through its pure solid, and one atomic layer of the earlier film can react in each cycle, or in the whole of a reactant's run by itself. Many windows rest on that depth. Pt2Si3 is left out, as it's unstable to PtSi and Si at 300 °C in all four functionals. Si or B that nothing takes up stays adsorbed, so its dose limits itself by assumption. Bare foreign adatoms that are under 1e-20 a site name no solid, unless the face also holds islands of them, or bare carbon chains.", "crowding": "A fragment's binding weakens as in DFT's layers of it, or of one with the same two or more atoms other than H, and steeply beyond the densest, which a small cell can make too sharp for a large ligand. Any other, and NH3, is raised by the layer's spreading pressure times its van der Waals footprint, and if it's volatile by at most its binding. Any attraction in DFT's layers is left out, unless single atoms gather into islands. A gas with a calculated vapour pressure counts as volatile above 1e-4 Pa, a sharp switch that can itself start or stop the growth. Only this cycle's own layers lend their curves, so another cycle on this face may crowd the same fragment differently. A molecule that may lie on top of the layer takes almost no room, so one that evaporates slowly can pile up past a layer. A metal complex's saddle is raised as its reactants are, and any other by the mean of its two sides. There are no hydrogen bonds between unlike species, so NH3 and H2O are hindered too much. In 5678 of our rev-vdW-DF2 calculations of a fragment or a saddle in a layer of another, made after this rule was chosen, the mean rise was 0.52 eV, and 0.80 eV by this rule, whose mean error was 0.50 eV (77% of the rises' mean size). 40% of those layers were of O, CO, Cl or F, and 75% on pure metals. A full layer can jam, since a step's products need their whole size in it, which can give a false lack of growth. Growth can be very sensitive to those sizes: making one residue 7% smaller cut one cycle's a hundredfold, and giving fragments that differ only in H their own sizes, in place of one, moved some onsets by over 200 K, in several functionals alike. The model also assumes that H crowds only H, that bare metal atoms crowd only each other, that a co-reactant's own O, N, halogen, Si, B, Al or Zn species crowd only each other (but for O beside a halide or oxide precursor), and that all the rest crowd each other. In DFT's layers those groups do crowd each other. The assumption stands in for a real layer's defects and for reactions on top of it, so the groups' amounts can add up to more than a real face holds. One further run has a single group. Where a layer was calculated in two cells, and its lone fragment binds more strongly in the wider one than in the narrower, that gain is left out, as is any smaller repulsion."}, "checks_against_measurements": ["This model missed our pass mark against published processes (70% of each outcome right, and temperatures within 50 K, better than guessing their median and 75% in order). So did an earlier version, whose cases guided its changes. It ran at its own doses, on flat faces, and is fitted to no case, but wasn't built blind to any. Growth counted, self-limited or not, at any temperature that the paper tried, unless one foreign solid stayed favoured. The figures are rev-vdW-DF2's. Its new cases are too few for a pass. Of 6 processes that grew the metal, it grew it in 3, but all of those are just old cases with one more dose. In 6 that grew an oxide or a nitride, it grew no metal, but nothing else either. For 7 precursors, its temperatures of decomposition were a mean 219 K from the published ones (42% of the absolute temperature; +162 K with its sign), or 120 K (23%; +40 K) if their carbon can become graphite, against 85 K for guessing their median. Many of the published ones are only upper bounds, and one is disputed. On the old cases, which are no test of the changes, it grew the metal in 19 of the 24 that did (RPBE in 4, and rev-vdW-DF2 in 2 if every adsorbate crowds every other), and wrongly in 3 of the 11 that didn't. It was off by 78 K (16%; +58 K) in 18 lowest reported temperatures of growth, against 47 K for guessing, and by 267 K (50%; +255 K) in 8 of decomposition, or 126 K (24%; +37 K) with graphite, against 86 K. Temperatures outside 50 to 650 °C count as those ends, and without graphite 9 of the 15 precursors didn't decompose below 650 °C. Most of the processes that grew the metal burn the ligands of Ru, Rh or Ir, and none confirms the model's growth from a chloride, or of a silicide or an aluminide.", "Against the tabulated enthalpies of 26 whole reactions of 12 precursors (halides, carbonyls and RuO₄), for each molecule of precursor, the mean absolute error was 1.57 eV (47% of the mean size) in rev-vdW-DF2, 1.59 (47%) in r²SCAN+rVV10, 1.94 (57%) in optB88-vdW and 1.76 (52%) in RPBE. Every one was too far uphill in every method, so the methods' spread doesn't show this error. VASP repeated three of them in all but RPBE, and was a further 0.05 to 0.36 eV uphill (2% to 13% of the error). In rev-vdW-DF2, 93 differences between them of over 0.3 eV (5.1 on average) were 15% off, and 95% had the right sign. So rev-vdW-DF2 missed our pass mark (0.5 eV and 15%). For 3 that burn two precursors' ligands, the mean absolute error was 5.53 eV (8.9% of the mean size) in rev-vdW-DF2, 4.46 (7.1%) in r²SCAN+rVV10, 5.67 (9.1%) in optB88-vdW and 4.88 (7.8%) in RPBE. So rev-vdW-DF2 missed our pass mark (the same).", "Against 15 barriers of small molecules on Ru, Rh, Ir and NiAl, derived from measurements (three are those of functionals that match molecular beams, one of them RPBE), the mean absolute error was 0.41 eV (46% of the mean size) in rev-vdW-DF2, 0.50 (55%) in r²SCAN+rVV10, 0.35 (39%) in optB88-vdW and 0.16 (18%) in RPBE. On average rev-vdW-DF2 put the 7 from the gas 0.56 eV (77%) too low, the 5 splittings on the surface 0.29 eV (31%) too low and the 3 recombinations 0.28 eV (22%) too high. In rev-vdW-DF2, 29 differences between them of over 0.2 eV (0.87 on average) were 58% off, and 86% had the right sign. So rev-vdW-DF2 missed our pass mark (0.2 eV and 25%, with differences under 50% off and 85% right in sign). RPBE met it. Trends between faces are barely tested. No measured case had a halogen, a precursor or a large ligand, or was on Mo or a silicide.", "Against 9 binding energies of H, O and small molecules on Ru, Rh and Ir, derived from measurements, the mean absolute error was 0.33 eV (29% of the mean size) in rev-vdW-DF2, 0.49 (43%) in r²SCAN+rVV10, 0.33 (29%) in optB88-vdW and 0.29 (25%) in RPBE. In rev-vdW-DF2, all of them were too strong. RPBE's error is mostly that of NH₃ and two alkanes, which it binds too weakly or not at all. In rev-vdW-DF2, 7 differences between them of over 0.2 eV (0.61 on average) were 25% off, and 100% had the right sign. So rev-vdW-DF2 missed our pass mark (0.2 eV and 25%, with differences under 50% off and 85% right in sign). Trends between faces are barely tested. No measured case had a halogen, a precursor or a large ligand, or was on Mo or a compound."], "this_network": {"fragments": 64, "steps": {"with a saddle": 87, "with no saddle on their lowest proposed path": 2, "with an estimated top": 1, "dropped, since a fragment of theirs falls apart by itself": 1}, "layers": 15}, "how_steps_are_given": "Each functional's list is the reaction energy and the barrier (electronic, in eV), and log10 of the rate constant per second at 200, 300 and 400 °C. All are for the bare face, and count from reactants that lie apart, so crowding changes them. A rate is the constant times each reactant's coverage, and a landing's is for one site at its dose's pressure. The bonds and the prefactor are rev-vdW-DF2's, and the prefactor goes with the electronic barrier at 300 °C. The lists of fastest steps rank only scissions, chosen transfers and desorption, and not additions or most other reverse steps, which may be faster.", "cycle": {"simulation": "rev-vdW-DF2's at 400 °C", "outcome": "no growth of PtSi, with solid SiO2 favoured", "route": "A closed route for one unit of film, which doesn't run at any useful rate. It's pieced together from the commonest steps in any of that simulation's cycles, with a preference for taking up a co-reactant and for ordinary by-products.", "net": {"reaction": "Pt(acac)2(g) + SiH4(g) → PtSi(s) + 2 CH3C(O)CHCCH2(g) + H2(g) + 2 H2O(g)", "electronic energy, and free energy at 200, 300 and 400 °C with each gas at 1 bar, in eV": {"rev-vdW-DF2": [0.79, -1.84, -2.35, -2.87], "r²SCAN+rVV10": [0.94, -1.69, -2.2, -2.72], "optB88-vdW": [1.03, -1.6, -2.11, -2.63], "RPBE": [0.46, -2.16, -2.68, -3.19]}, "agreement": "The functionals agree on the sign at 300 °C, where they differ by up to 0.57 eV, or 24% of its mean size.", "by_other_methods": {"about": "Enthalpy at 298 K, partly from measurement. The gases and the solid's free atoms are in each method, in Gaussians, with rev-vdW-DF2's vibrations. The atoms condense by their elements' measured enthalpies of sublimation (CRC Handbook, 2000), and a compound forms from its elements in rev-vdW-DF2. It has no spin–orbit coupling, whose lowering of a heavy atom would put deposition further downhill. No rate or simulation uses it. Against the tabulated enthalpies of 12 reductions of gaseous halides and oxides by H₂, the mean absolute error was 0.46 eV (20% of the mean size) in ωB97M-V, 0.55 (23%) in ωB97M(2) and 0.35 (15%) in CCSD(T). So ωB97M-V missed our pass mark (0.5 eV and 15%). On the 26 reactions by which the slabs' methods were checked, the mean absolute error was 0.72 eV (21% of the mean size) in ωB97M-V, 0.85 (25%) in ωB97M(2) and 0.32 (9.4%) in CCSD(T). On the 3 that burn ligands, the mean absolute error was 1.68 eV (2.7% of the mean size) in ωB97M-V, 1.68 (2.7%) in ωB97M(2) and 0.32 (2.1%) in CCSD(T) (on the 1 that gave a value). No scored case had Rh or Ir.", "enthalpy_at_25_°C_eV": {"CCSD(T)": 0.07, "ωB97M-V": 0.04, "ωB97M(2)": 0.53}}}, "doses": [{"dose": "Pt(acac)2", "sum": "Pt(acac)2(g) + Si* → PtSi(s) + 2 CH3C(O)CHCCH2(g) + H2(g) + 2 O*", "steps": [{"step": "Pt(acac)2(g) → Pt(acac)2*", "rev-vdW-DF2": [-2.11, 0.0, 3.6, 3.6, 3.5], "r²SCAN+rVV10": [-2.62, 0.0, 3.6, 3.6, 3.5], "optB88-vdW": [-2.31, 0.0, 3.6, 3.6, 3.5], "RPBE": [-0.41, 0.0, 2.7, 2.1, 1.7]}, {"step": "Pt(acac)2* → Pt(acac)* + acac*", "note": "Its top is the highest of several saddles.", "rev-vdW-DF2": [-3.31, 0.2, 9.6, 9.9, 10.1], "r²SCAN+rVV10": [-3.7, 0.18, 9.8, 10.1, 10.3], "optB88-vdW": [-3.17, 0.3, 8.6, 9.1, 9.4], "RPBE": [-2.72, 0.82, 3.0, 4.5, 5.5], "bonds_at_the_saddle": "Pt–O 2.01 Å", "log10_prefactor": 11.7}, {"step": "Pt(acac)* → Pt* + acac*", "rev-vdW-DF2": [0.43, 0.53, 7.5, 8.5, 9.2], "r²SCAN+rVV10": [0.45, 0.6, 6.8, 7.9, 8.7], "optB88-vdW": [0.39, 0.48, 8.0, 8.9, 9.6], "RPBE": [0.25, 0.52, 7.6, 8.6, 9.3], "bonds_at_the_saddle": "Pt–C 2.99 Å", "log10_prefactor": 13.2}, {"step": "acac* → CH3C(O)CHC(CH2)O* + H*", "times": "2", "rev-vdW-DF2": [-0.62, 0.39, 8.8, 9.3, 9.7], "r²SCAN+rVV10": [-0.81, 0.37, 9.1, 9.5, 9.9], "optB88-vdW": [-0.57, 0.42, 8.5, 9.1, 9.5], "RPBE": [-0.26, 0.7, 5.5, 6.6, 7.4], "bonds_at_the_saddle": "C–H 1.44 Å", "log10_prefactor": 12.8}, {"step": "CH3C(O)CHC(CH2)O* → CH3C(O)CHCCH2* + O*", "times": "2", "rev-vdW-DF2": [0.16, 1.34, -0.2, 2.3, 4.0], "r²SCAN+rVV10": [0.13, 1.38, -0.6, 2.0, 3.7], "optB88-vdW": [0.03, 1.33, 0.0, 2.5, 4.2], "RPBE": [-0.22, 1.09, 2.5, 4.5, 5.9], "bonds_at_the_saddle": "C–O 2.31 Å", "log10_prefactor": 14.1}, {"step": "CH3C(O)CHCCH2* → CH3C(O)CHCCH2(g)", "times": "2", "rev-vdW-DF2": [3.31, 3.31, -14.2, -8.3, -4.1], "r²SCAN+rVV10": [3.77, 3.77, -19.2, -12.4, -7.6], "optB88-vdW": [3.33, 3.33, -14.5, -8.5, -4.3], "RPBE": [2.27, 2.27, -3.2, 0.8, 3.6], "log10_prefactor": 20.8}, {"step": "2 H* → H2*", "rev-vdW-DF2": [1.66, -3.5, -0.6, 1.4], "r²SCAN+rVV10": [1.59, 1.9, -6.1, -2.7, -0.3], "optB88-vdW": [1.2, 1.7, -4.0, -1.0, 1.1], "RPBE": [1.2, 1.7, -3.9, -0.9, 1.2], "bonds_at_the_saddle": "H–H 0.98 Å", "log10_prefactor": 14.0}, {"step": "H2* → H2(g)", "rev-vdW-DF2": [0.05, 0.05, 11.8, 11.7, 11.6], "r²SCAN+rVV10": [0.05, 0.05, 11.8, 11.8, 11.7], "optB88-vdW": [0.07, 0.07, 11.6, 11.5, 11.5], "RPBE": [-0.01, 0.0, 12.4, 12.3, 12.1], "log10_prefactor": 12.2}, {"step": "Pt* → Pt(s)", "reaction_energy_eV": {"rev-vdW-DF2": -0.51, "r²SCAN+rVV10": -0.51, "optB88-vdW": -0.49, "RPBE": -0.42}}, {"step": "Pt(s) + Si* → PtSi(s)", "reaction_energy_eV": {"rev-vdW-DF2": -1.54, "r²SCAN+rVV10": -1.6, "optB88-vdW": -1.52, "RPBE": -1.53}}]}, {"dose": "SiH4", "sum": "SiH4(g) + 2 O* → 2 H2O(g) + Si*", "steps": [{"step": "SiH4(g) → SiH4*", "rev-vdW-DF2": [-0.22, 0.0, 5.2, 5.1, 5.1], "r²SCAN+rVV10": [-0.24, 0.0, 5.2, 5.1, 5.1], "optB88-vdW": [-0.28, 0.0, 5.2, 5.1, 5.1], "RPBE": [0.13, 0.13, 2.7, 3.2, 3.6]}, {"step": "SiH4* → SiH3* + H*", "rev-vdW-DF2": [-1.32, 0.4, 7.7, 8.3, 8.8], "r²SCAN+rVV10": [-1.63, 0.3, 8.7, 9.2, 9.5], "optB88-vdW": [-1.26, 0.49, 6.7, 7.6, 8.1], "RPBE": [-1.31, 0.53, 6.3, 7.2, 7.8], "bonds_at_the_saddle": "Si–H 1.69 Å", "log10_prefactor": 11.8}, {"step": "SiH3* → SiH2* + H*", "rev-vdW-DF2": [-0.28, 0.72, 4.3, 5.6, 6.5], "r²SCAN+rVV10": [-0.41, 0.74, 4.1, 5.4, 6.3], "optB88-vdW": [-0.21, 0.81, 3.4, 4.8, 5.8], "RPBE": [-0.11, 0.95, 1.8, 3.5, 4.7], "bonds_at_the_saddle": "Si–H 1.77 Å", "log10_prefactor": 11.9}, {"step": "SiH2* → SiH* + H*", "rev-vdW-DF2": [-0.39, 0.61, 7.3, 8.3, 9.0], "r²SCAN+rVV10": [-0.42, 0.65, 6.9, 8.0, 8.7], "optB88-vdW": [-0.35, 0.68, 6.6, 7.7, 8.5], "RPBE": [-0.4, 0.62, 7.3, 8.3, 9.0], "bonds_at_the_saddle": "Si–H 1.89 Å", "log10_prefactor": 13.7}, {"step": "SiH* → Si* + H*", "rev-vdW-DF2": [-0.32, 0.44, 9.1, 9.8, 10.3], "r²SCAN+rVV10": [-0.53, 0.49, 8.6, 9.4, 9.9], "optB88-vdW": [-0.29, 0.46, 8.8, 9.6, 10.1], "RPBE": [-0.44, 0.46, 8.8, 9.6, 10.1], "bonds_at_the_saddle": "Si–H 1.93 Å", "log10_prefactor": 13.6}, {"step": "H* + O* → OH*", "times": "2", "rev-vdW-DF2": [-0.42, 1.13, 1.7, 3.7, 5.2], "r²SCAN+rVV10": [-0.37, 1.33, -0.3, 2.0, 3.7], "optB88-vdW": [-0.32, 1.24, 0.6, 2.8, 4.4], "RPBE": [-0.47, 1.14, 1.7, 3.7, 5.1], "bonds_at_the_saddle": "O–H 1.67 Å", "log10_prefactor": 13.7}, {"step": "OH* + H* → H2O*", "times": "2", "rev-vdW-DF2": [1.58, 1.87, -7.1, -3.7, -1.3], "r²SCAN+rVV10": [1.81, 2.12, -9.7, -5.8, -3.1], "optB88-vdW": [1.65, 1.97, -8.1, -4.5, -2.0], "RPBE": [1.65, 2.0, -8.4, -4.8, -2.2], "bonds_at_the_saddle": "O–H 1.25 Å", "log10_prefactor": 12.8}, {"step": "H2O* → H2O(g)", "times": "2", "rev-vdW-DF2": [0.53, 0.53, 10.4, 11.2, 11.7], "r²SCAN+rVV10": [0.71, 0.71, 8.5, 9.7, 10.4], "optB88-vdW": [0.5, 0.5, 10.7, 11.5, 12.0], "RPBE": [0.16, 0.16, 13.0, 13.1, 13.1], "log10_prefactor": 15.9}]}]}, "competing_reactions": {"fastest_steps_of_each_reactant_and_ligand": {"Pt(acac)2*": [{"step": "Pt(acac)2* → Pt(acac)* + acac*", "values": "as above"}, {"step": "Pt(acac)2* → Pt(CH3C(O)CHC(CH2)O)(acac)* + H*", "rev-vdW-DF2": [-2.68, 0.94, 2.6, 4.0, 5.0], "r²SCAN+rVV10": [-3.15, 0.92, 2.8, 4.2, 5.2], "optB88-vdW": [-2.63, 1.07, 1.3, 2.9, 4.1], "RPBE": [-2.43, 1.63, -4.7, -2.0, -0.1], "bonds_at_the_saddle": "C–H 1.59 Å", "log10_prefactor": 12.3}, {"step": "Pt(acac)2* + H* → Pt(acac)* + Hacac*", "note": "Its top is the highest of several saddles.", "rev-vdW-DF2": [-2.72, -1.0, 1.2, 2.7], "r²SCAN+rVV10": [-2.95, 1.38, -2.6, -0.2, 1.6], "optB88-vdW": [-2.54, 1.33, -2.1, 0.3, 1.9], "RPBE": [-2.01, 1.97, -8.9, -5.3, -2.8], "bonds_at_the_saddle": "Pt–O 2.03 Å, O–H 2.60 Å", "log10_prefactor": 12.0}, {"step": "Pt(acac)2* → Pt(acac)2(g)", "rev-vdW-DF2": [2.11, 2.11, -4.2, -0.4, 2.3], "r²SCAN+rVV10": [2.62, 2.62, -9.6, -4.8, -1.5], "optB88-vdW": [2.31, 2.31, -6.3, -2.1, 0.8], "RPBE": [0.41, 0.41, 13.0, 13.1, 13.1], "log10_prefactor": 18.2}], "SiH4*": [{"step": "SiH4* → SiH4(g)", "rev-vdW-DF2": [0.22, 0.22, 11.7, 12.0, 12.1], "r²SCAN+rVV10": [0.24, 0.24, 11.6, 11.8, 11.9], "optB88-vdW": [0.28, 0.28, 11.1, 11.4, 11.6], "RPBE": [-0.13, 0.0, 13.0, 13.1, 13.1], "log10_prefactor": 13.9}, {"step": "SiH4* → SiH3* + H*", "values": "as above"}], "acac*": [{"step": "acac* → CH3C(O)CHC(CH2)O* + H*", "values": "as above"}]}, "the_precursor_alone": {"about": "One dose and purge of the precursor on the clean face at 400 °C, in rev-vdW-DF2's simulation.", "gases_given_off_less_taken_up_per_nm2": {"H2(g)": 3.3, "Pt(acac)2(g)": -1.7, "CH3C(O)CHCCH2(g)": 1.4, "CH2CCHCCH(g)": 0.72, "CH2CHCHCCH2(g)": 0.052, "H2O(g)": 0.0069}, "left_on_each_nm2": {"O*": 3.7, "CH2C(O)CHC(CH2)O*": 0.83, "CHCCHCCH*": 0.4, "H*": 0.21, "OH*": 0.21, "CH2CCHCCH*": 0.079}, "one_of_its_routes": "5 PtSi(s) + Pt(acac)2(g) → Pt6Si5(s) + 2 CH3C(O)CHCCH2(g) + H2(g) + 2 O*", "steps": [{"step": "Pt(acac)2(g) → Pt(acac)2*", "values": "as above"}, {"step": "Pt(acac)2* → Pt(acac)* + acac*", "values": "as above"}, {"step": "Pt(acac)* → Pt* + acac*", "values": "as above"}, {"step": "acac* → CH3C(O)CHC(CH2)O* + H*", "times": "2", "values": "as above"}, {"step": "CH3C(O)CHC(CH2)O* → CH3C(O)CHCCH2* + O*", "times": "2", "values": "as above"}, {"step": "CH3C(O)CHCCH2* → CH3C(O)CHCCH2(g)", "times": "2", "values": "as above"}, {"step": "2 H* → H2*", "values": "as above"}, {"step": "H2* → H2(g)", "values": "as above"}, {"step": "Pt* → Pt(s)", "values": "as above"}, {"step": "6 PtSi(s) → Pt6Si5(s) + Si*", "reaction_energy_eV": {"rev-vdW-DF2": 0.8, "r²SCAN+rVV10": 0.7, "optB88-vdW": 0.73, "RPBE": 0.7}}, {"step": "Pt(s) + Si* → PtSi(s)", "values": "as above"}]}, "by_thermodynamics": {"about": "Each reactant's most favourable overall reaction by itself or with the film, whatever its rate, among the calculated solids and this network's gases, by rev-vdW-DF2's free energy at 300 °C.", "Pt(acac)2": {"reaction": "5 PtSi(s) + Pt(acac)2(g) → 3 Pt2Si(s) + 2 SiO2(s) + 13/2 C(s) + 7/2 CH4(g)", "electronic energy, and free energy at 200, 300 and 400 °C with each gas at 1 bar, in eV": {"rev-vdW-DF2": [-13.15, -14.18, -14.36, -14.52], "r²SCAN+rVV10": [-14.5, -15.54, -15.71, -15.87], "optB88-vdW": [-13.81, -14.85, -15.02, -15.18], "RPBE": [-11.57, -12.6, -12.78, -12.94]}, "agreement": "The functionals agree on the sign at 300 °C, where they differ by up to 2.93 eV, or 20% of its mean size."}, "SiH4": {"reaction": "SiH4(g) → Si(s) + 2 H2(g)", "electronic energy, and free energy at 200, 300 and 400 °C with each gas at 1 bar, in eV": {"rev-vdW-DF2": [-0.24, -0.74, -0.84, -0.94], "r²SCAN+rVV10": [-0.18, -0.69, -0.78, -0.88], "optB88-vdW": [-0.2, -0.7, -0.8, -0.9], "RPBE": [0.0, -0.51, -0.6, -0.7]}, "agreement": "The functionals agree on the sign at 300 °C, where they differ by up to 0.24 eV, or 32% of its mean size."}}, "decomposition_in_the_gas": {"method": "Single points in Gaussian bases in our DFT code, on PBE0-D3(BJ) structures, for the single steps that a search with the learned potential OrbMol-v2 found likeliest. Saddles have transition-state theory's rates, and bonds that break without one a ceiling, from rejoining at every collision. The rates are for 10 Pa of the vapour in 100 Pa of N2, and are forward ones alone, so less is lost where the products rejoin. Surfaces, chains and routes of several steps aren't counted, and can be far faster. Against 5 measured rates of silanes' and aluminium alkyls' eliminations at high pressure, the rates were off by a mean factor of 18.1 in ωB97M-V, 19.8 in PBE0-D3(BJ) and 86.0 in r²SCAN-D4. As free-energy barriers, in ωB97M-V, 8 differences between them of over 0.2 eV (0.68 on average) were 29% off, and 100% had the right sign. So ωB97M-V missed our pass mark (tenfold, with differences under 50% off and 85% right in sign). No transition metal's rate was checked, nor the slowing at low pressure. These rates aren't in the simulation.", "Pt(acac)2": {"fastest_at_400_°C": "Pt(acac)2 → Pt(acac)(CH3) + CH3C(O)CHCO", "log10 of a ceiling on the calculated channels' forward rate per second at 200, 300 and 400 °C": {"ωB97M-V": [-11.1, -5.2, -1.1], "PBE0-D3(BJ)": [-12.0, -6.0, -1.7], "r²SCAN-D4": [-11.6, -5.7, -1.6], "ωB97M(2)": [-12.4, -6.3, -2.0], "CCSD(T)": [-11.7, -5.7, -1.5]}}, "SiH4": {"fastest_at_400_°C": "SiH4 → SiH2 + H2", "doubts": ["This molecule is one of the check's. At 837 °C and high pressure, ωB97M-V's rate for single molecules is 7.4 times too slow."], "log10 of the calculated channels' forward rate per second at 200, 300 and 400 °C": {"ωB97M-V": [-13.9, -9.4, -6.3], "PBE0-D3(BJ)": [-14.8, -10.2, -6.9], "r²SCAN-D4": [-15.2, -10.5, -7.2], "ωB97M(2)": [-14.9, -10.2, -7.0], "CCSD(T)": [-14.4, -9.8, -6.7]}}}}, "simulated_growth": {"about": "Simulated every 25 °C. Growth is the metal's atoms a nm² in the last cycle, and counts from 0.15. It's unlimited, as in chemical vapour deposition, if it's over 30 or if a dose of the precursor by itself still deposits over a quarter as much after 200 to 1,900 s of it, on the shared steps, which lack any traps or routes that this cycle's add. That deposit may then still be changing, by tenfold or more. What one reactant deposits otherwise is named at about that share, and etching is a net loss of the metal. Such rates assume an endless supply of gas. Self-limited growth needn't be saturated, since the cycle may clear the residues that stop a reactant by itself. A window is where growth is self-limited, the metal's share of the deposit is within 9 at.% of the film's, the precursor doesn't go on depositing with its residues, and no foreign solid is named. One is named only if it's favoured at the end of every dose (in unlimited growth, of the precursor's), among the elements and the incomplete set of compounds, nearly all binary, that were calculated. The face also has to hold over one atom a nm² of each of its foreign elements, even if only in whole ligands, so a solid may be favoured within a window too. Of several, the one that gains most for each of its atoms is named, though another may be more stable. All four functionals put every checked deposition from a halide, a carbonyl or RuO4 too far uphill, by about half of its enthalpy's mean size, so a lack of growth, or etching, may be false even where they agree.", "doubt": "The precursor's carbon has no sink in the model's main runs, so any that stays shuts the face, and limits the growth by assumption. A lack of deposition by the precursor alone, or a window's upper end, is therefore no sign that it's stable. In the other limit, if its carbon can also become graphite with no barrier, which may be too easy, the precursor alone still stops up to 650 °C in rev-vdW-DF2. Other residues, or fragments that don't reach bare C, can still shut the face, so that is no sign of stability either. Near or below the simulated amounts of O* and Si*, DFT's layers rebuild the face or react, so their saturation is unsure, and a real face may go on reacting.", "rev-vdW-DF2": {"outcomes": {"50 to 650 °C": "no growth of PtSi, with solid SiO2 favoured"}, "°C": [100, 150, 200, 250, 300, 350, 400], "Pt in a cycle": [0, 0, 0, 0, 0, 0, 0], "Si in a cycle": [0, 0, 0, 0, 0, 0, 0], "Pt from the precursor alone, with no sink for its carbon": [0, 0, 0, 0, 0, 0, 0], "Pt from the precursor alone, if its residues can form solids, and its carbon graphite, with no barrier": [0, 0, 0, 0, 0, 0, 0], "C left in broken ligands by its first dose": [14, 14, 13, 13, 13, 11, 6.7], "at_400_°C_where_the_cycles_give_no_growth": {"left_on_each_nm2": {"Si*": 16, "O*": 10, "CH2C(O)CHC(CH2)O*": 0.17}, "most_limiting_step": "CH3C(O)CHC(CH2)O* → CH3C(O)CHCCH2* + O*, in the dose and purge of SiH4. Its barrier on the bare face is 1.34 eV. Made ten times faster both ways, it raises the growth a few cycles later from 5.6e-05 to 0.00028, the most of 2 tried that pile up no residue. Over the last 20 of 200 more cycles the mean growth is 0.00017 with that haste, and 1.6e-05 without."}}, "r²SCAN+rVV10": {"outcomes": {"50 to 650 °C": "no growth of PtSi, with solid SiO2 favoured"}, "°C": [100, 150, 200, 250, 300, 350, 400], "Pt in a cycle": [0, 0, 0, 0, 0, 0, 0], "Si in a cycle": [0, 0, 0, 0, 0, 0, 0], "Pt from the precursor alone, with no sink for its carbon": [0, 0, 0, 0, 0, 0, 0], "Pt from the precursor alone, if its residues can form solids, and its carbon graphite, with no barrier": [0, 0, 0, 0, 0, 0, 0], "C left in broken ligands by its first dose": [19, 17, 16, 15, 14, 14, 11], "at_400_°C_where_the_cycles_give_no_growth": {"left_on_each_nm2": {"Si*": 16, "O*": 7.5, "CH2C(O)CHC(CH2)O*": 1.4}, "most_limiting_step": "The face is still slowly filling with O, of which the doses remove less than they bring."}}, "optB88-vdW": {"outcomes": {"50 to 650 °C": "no growth of PtSi, with solid SiO2 favoured"}, "°C": [100, 150, 200, 250, 300, 350, 400], "Pt in a cycle": [0, 0, 0, 0, 0, 0, 0], "Si in a cycle": [0, 0, 0, 0, 0, 0, 0], "Pt from the precursor alone, with no sink for its carbon": [0, 0, 0, 0, 0, 0, 0], "Pt from the precursor alone, if its residues can form solids, and its carbon graphite, with no barrier": [0, 0, 0, 0, 0, 0, 0], "still_changing_in_the_last_cycle": "175 and 300 °C", "C left in broken ligands by its first dose": [19, 17, 16, 14, 13, 10, 5.0], "at_400_°C_where_the_cycles_give_no_growth": {"left_on_each_nm2": {"Si*": 16, "O*": 11, "CH2C(O)CHC(CH2)O*": 0.064}, "most_limiting_step": "CH3C(O)CHC(CH2)O* → CH3C(O)CHCCH2* + O*, in the dose and purge of SiH4. Its barrier on the bare face is 1.33 eV. Made ten times faster both ways, it raises the growth a few cycles later from 1.6e-05 to 2.5e-05, the most of 2 tried that pile up no residue. Over the last 20 of 200 more cycles the mean growth is 4.1e-05 with that haste, and 4.9e-06 without."}}, "RPBE": {"outcomes": {"50 to 650 °C": "no growth of PtSi"}, "°C": [100, 150, 200, 250, 300, 350, 400], "Pt in a cycle": [0, 0, 0, 0, 0, 0, 0], "Si in a cycle": [0, 0, 0, 0, 0, 0, 0], "Pt from the precursor alone, with no sink for its carbon": [0, 0, 0, 0, 0, 0, 0], "Pt from the precursor alone, if its residues can form solids, and its carbon graphite, with no barrier": [0, 0, 0, 0, 0, 0, 0], "C left in broken ligands by its first dose": [0, 0, 0, 0, 0, 0, 0], "at_400_°C_where_the_cycles_give_no_growth": {"left_on_each_nm2": {"Si*": 11}, "most_limiting_step": "Pt(acac)2* → Pt(acac)* + acac*, in the dose and purge of Pt(acac)2. Its barrier on the bare face is 0.82 eV. Made ten times faster both ways, it raises the growth a few cycles later from 3.1e-05 to 0.00031, the most of 17 tried that pile up no residue. Over the last 20 of 200 more cycles the mean growth is 0.00027 with that haste, and 3.1e-05 without."}}, "rev-vdW-DF2, if every adsorbate crowds every other": {"50 to 375 °C": "no growth of PtSi, with solid SiO2 favoured", "400 to 450 °C": "self-limited growth, with solid SiO2 favoured", "475 °C": "no growth of PtSi, with solid SiO2 favoured", "500 to 650 °C": "no growth of PtSi"}}, "one_simulated_cycle": {"about": "Cycle 100 of rev-vdW-DF2's simulation at 400 °C, on each nm². Only the largest amounts are given.", "doses": [{"dose": "Pt(acac)2", "gases_given_off_less_taken_up": {}, "left_after_its_purge": {"Si*": 16, "O*": 10, "CH2C(O)CHC(CH2)O*": 0.17}, "change_in_solids": {}}, {"dose": "SiH4", "gases_given_off_less_taken_up": {}, "left_after_its_purge": {"Si*": 16, "O*": 10, "CH2C(O)CHC(CH2)O*": 0.17}, "change_in_solids": {}}]}, "simulated_window_up_to_400_°C": {"rev-vdW-DF2": "none", "r²SCAN+rVV10": "none", "optB88-vdW": "none", "RPBE": "none", "agreement": "No functional has one.", "rev-vdW-DF2, if every adsorbate crowds every other": "none"}}